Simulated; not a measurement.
{"formula": "Si5O(PO4)6", "space_group": "R-3", "property": "surface energy and band edges", "of": {"face": "(1 0 -1 1)", "terminations": ["O, with 2 O at 1.27 Å beneath it as cut", "O, with O at 0.11 Å, P at 0.84 Å and SiO2 at 1.19 Å beneath it as cut"]}, "method": {"name": "r²SCAN on a slab", "program": "dft"}, "notes": ["The cut isn't flat, but goes round some atoms.", "The cut breaks 7.6 Si–O (1.62 to 1.79 Å) bonds per nm², for the two new faces together.", "The slab's two sides differ, so its energy and stress are their means, and any pair of numbers is in the order of the terminations.", "The slab is bare and stoichiometric. A learned potential (PET-OMat) chose its cut.", "The remaining notes are on the crystal's structure and ground state.", "The gap in r²SCAN is typically 20 to 30% too narrow, by our tests."], "caution": "Some of these results are doubtful; see the notes after them.", "structure": {"cell": {"a": 7.868, "c": 24.196}, "sites": [["Si", "3a", 0, 0, 0], ["Si", "6c", 0, 0, 0.1799], ["Si", "6c", 0, 0, 0.4342], ["P", "18f", 0.0191, 0.2856, 0.9075], ["O", "3b", 0, 0, 0.5], ["O", "18f", 0.0206, 0.8188, 0.4101], ["O", "18f", 0.0647, 0.2092, 0.9593], ["O", "18f", 0.0804, 0.8742, 0.7783], ["O", "18f", 0.0828, 0.87, 0.1374]], "relaxed_in": "r²SCAN", "starting_structure": "a calculated one from the Materials Project", "slab": {"atoms": 108, "thickness_A": 19.7, "surface_cell": {"a": 7.87, "b": 9.26, "gamma": 115.2}}}, "values": {"mean_surface_energy_J_per_m2": null, "ionisation_energy_eV": null, "electron_affinity_eV": null}, "ground_state": {"method": "r²SCAN", "program": "dft", "energy_above_hull_meV_per_atom": 0, "magnetic_order": "none"}, "notes_on_the_results": {"notes": ["As cut, the slab has an electric field inside, from a polar cut or from charge that passes between its sides, and it wasn't relaxed. Another termination of this face needn't have one. Such a field tilts a slab's levels, and makes its energy depend on its thickness. So its figures are unreliable, and none is given as a value."], "on_the_method": {"known_error": "None applies, since it gives no value."}}, "run_times": {"this_property": ["The learned potential PET-OMat, first guess at the structure, which DFT may not use (36 atoms): 15 s on 4 vCPUs (Intel Xeon).", "The learned potential PET-OMat, screening and relaxations of candidate slabs, 6 runs: from 1.8 min (at most 128 atoms, 1 face) to 12 min (at most 200 atoms, 5 faces) on 16 vCPUs, summing to 37 min.", "r²SCAN relaxation in a fixed cell, 5 runs (cell with vacuum): from 42 s (72 atoms, 6 k-points, 7 steps) to 2.9 min (216 atoms, 4 k-points, 9 steps) on 16 vCPUs (AMD EPYC), summing to 9.5 min.", "r²SCAN single point, 14 runs: from 13 s (36 atoms, 36 k-points) to 3.9 min (108 atoms, 42 k-points, cell with vacuum) on 16 vCPUs (AMD EPYC), summing to 14 min.", "r²SCAN single point, 3 runs (36 atoms): from 11 s (3×3×3 k-mesh) to 38 s (45 k-points) on 4 vCPUs (AMD EPYC), summing to 72 s.", "r²SCAN single point with band energies, 2 runs (cell with vacuum): 80 s (108 atoms, 9 k-points, bands at 17 k-points) and 3.9 min (216 atoms, 4 k-points, bands at 14 k-points) on 16 vCPUs (AMD EPYC).", "r²SCAN single point with band energies, 2 runs (36 atoms, bands at 1 k-point): 10 s (16 k-points) and 11 s (25 k-points) on 4 vCPUs (AMD EPYC).", "HSE06 single point with band energies (36 atoms, 16 k-points, bands at 1 k-point): 18 s on 16 vCPUs (AMD EPYC).", "HSE06 single point (144 atoms, 1 k-point, cell with vacuum): 81 s on 16 vCPUs (AMD EPYC).", "Together these used 18 vCPU-hours.", "These runs were for 5 cuts of its faces together."]}}